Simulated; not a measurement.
{"formula": "VRu2Rh", "space_group": "P4/mmm", "property": "electric field gradients and quadrupole couplings", "method": {"name": "r²SCAN", "program": "dft", "known_error": "In our tests on 74 crystals, 83 quadrupole couplings of various elements lay typically 10% from the measured ones, and within 25% four times in five, though small ones can be far off."}, "notes": ["The gradients are for atoms at rest. Vzz is the tensor's principal value of largest size. A coupling is the size of eQVzz/h, for the isotope's tabulated quadrupole moment Q (Stone, IAEA, INDC(NDS)-0833, 2021)."], "caution": "Some of these results are doubtful; see the notes after them.", "values": {"sites": {"V": {"Vzz_1e21_V_per_m2": -0.53, "asymmetry": 0.0, "Vzz_axis": "along c", "isotope": "51V", "quadrupole_coupling_size_MHz": 0.672, "highest_NQR_line_MHz": 0.144}, "Ru": {"Vzz_1e21_V_per_m2": -1.08, "asymmetry": 0.77, "isotope": "101Ru", "quadrupole_coupling_size_MHz": 12.0, "highest_NQR_line_MHz": 3.3}, "Rh": {"Vzz_1e21_V_per_m2": -2.64, "asymmetry": 0.0}}}, "structure": {"cell": {"a": 3.762, "c": 3.795}, "sites": [["V", "1a", 0, 0, 0], ["Ru", "2e", 0, 0.5, 0.5], ["Rh", "1c", 0.5, 0.5, 0]], "relaxed_in": "r²SCAN", "starting_structure": "a calculated one from the Alexandria database"}, "ground_state": {"method": "r²SCAN", "program": "dft", "energy_above_hull_meV_per_atom": 63, "magnetic_order": "none"}, "notes_on_the_results": {"notes": ["By Löwdin's projections, V's d orbitals hold 3.81 electrons, and dxy + dx²−y² − (dxz + dyz)/2 − dz² is −0.03, with z along the axis of Vzz. These counts move charge from anions to cations, so they compare only between sites with like neighbours, and to about 0.03 electron. A positive imbalance makes Vzz more positive, but uneven p orbitals, which aren't counted, often outweigh it.", "At Ru and Rh, a coarser mesh of k-points may change the gradient by up to a quarter, or by 0.04 × 10²¹ V/m² where it is small."]}, "run_times": {"this_property": ["r²SCAN single point with electric field gradients (4 atoms, 18,000 k-points): 19 s on 16 vCPUs (AMD EPYC).", "r²SCAN single point with electric field gradients (4 atoms, 7,168 k-points): 32 s on 4 vCPUs (AMD EPYC).", "r²SCAN single point (4 atoms, 3,920 k-points): 24 s on 4 vCPUs (AMD EPYC).", "Together these used 8.8 vCPU-minutes."]}}